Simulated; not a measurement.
{"formula": "Li3SbSe4", "space_group": "I-42m", "property": "refractive index and optical absorption", "method": {"name": "r²SCAN+rVV10 by independent particles, moved to HSE06's gap, without excitons, local fields, phonons or spin–orbit coupling", "program": "dft", "known_error": "In our tests on 54 crystals with direct gaps over 1.2 eV, it missed the refractive index measured below the gap by 3% on average, while Abbe numbers were about a quarter too high, and absorption near the edge was often only half the measured."}, "notes": ["If p, d or f levels of Sb form a band edge, spin–orbit coupling mixes them, which can brighten a weak or forbidden transition, though not one that parity forbids.", "The onsets share the error of HSE06's gap. In our tests on 150 semiconductors to which it gave 1 to 4 eV, HSE06 missed the measured gap by 0.3 eV on average, and was up to about 1 eV too narrow in ionic ones.", "Coordinates of k are in the reciprocal axes of the conventional cell.", "The remaining notes are on the crystal's structure and ground state.", "The gap in r²SCAN+rVV10 is typically 20 to 30% too narrow, by our tests.", "With spin–orbit coupling a gap in r²SCAN+rVV10 is usually too narrow, so it needn't be nearer the real one than the gap without."], "caution": "Some of these results are doubtful; see the notes after them.", "structure": {"cell": {"a": 5.933, "c": 11.286}, "sites": [["Li", "2a", 0, 0, 0], ["Li", "4d", 0, 0.5, 0.25], ["Sb", "2b", 0, 0, 0.5], ["Se", "8i", 0.2417, 0.2417, 0.3713]], "relaxed_in": "r²SCAN+rVV10", "starting_structure": "a calculated one, made by putting other elements into a structure from the Materials Project or the Crystallography Open Database and relaxing it with the learned potential PET-OMat"}, "values": {"refractive_index_at_long_wavelengths": 2.32, "electronic_permittivity": 5.39, "refractive_index_at_589_nm": 2.55, "refractive_index_at_589_nm_by_polarisation": {"across c": 2.52, "along c": 2.61}, "birefringence_at_long_wavelengths": 0.055, "birefringence_at_589_nm": 0.092, "abbe_number": null, "onset_of_direct_absorption_at_1_per_μm_eV": 2.55, "onset_above_band_gap_eV": 0.13, "onset_of_direct_absorption_at_10_per_μm_eV": 2.79, "direct_absorption_at_589_nm_per_μm": 0, "efficiency_of_an_ideal_solar_cell_0.5_μm_thick_by_direct_absorption_percent": 11.1}, "ground_state": {"method": "r²SCAN+rVV10", "program": "dft", "energy_above_hull_meV_per_atom": 14, "magnetic_order": "none"}, "notes_on_the_results": {"notes": ["Every transition is moved up by 0.60 eV, which makes the least direct gap 2.50 eV, as in HSE06. The band gap in HSE06 is 2.41 eV, and without phonons nothing is absorbed between the two.", "The transition across r²SCAN+rVV10's least direct gap, at the zone-boundary point k = (0.5, 0.5, 0), is weak: its Kane energy 2|p|²/m is 0.09 eV, as a mean over polarisations (0.14 across c and 0.00 along c). The first transition at that point whose mean Kane energy is 1 eV or more lies 0.59 eV higher.", "The polarisations' onsets lie close together: their spread, from where one reaches 1 per μm to where all do, is 0.03 eV.", "Up to 10 eV, the mean ε₂, smoothed by 0.1 eV, has peaks of 4.7 at 3.0 eV, 8.6 at 6.1 eV and 8.1 at 8.3 eV.", "The mean index rises by 0.3976 from 656 to 486 nm, for an Abbe number of 3.9, which doesn't count, since the crystal absorbs at or near those wavelengths.", "Sunlight (AM1.5G) offers 7.4 mA/cm² above the band gap of 2.41 eV, of which a film 500 nm thick on a mirror, with no reflection at its front, absorbs 5.7 by direct transitions. With only the radiative loss of a perfect absorber with that gap, a film's efficiency would be 11.1%.", "Spin–orbit coupling, which is left out, narrows the least direct gap by 0.12 eV, and may move the onsets by as much."]}, "run_times": {"this_property": ["HSE06 single point with band energies (8 atoms, 75 k-points, bands at 7 k-points): 37 s on 16 vCPUs (Intel Xeon).", "r²SCAN+rVV10 single point with independent-particle optics (8 atoms, 5×5×5 k-mesh, 81 bands, k·p interpolation between the k-points): 64 s on 4 vCPUs (Intel Xeon).", "r²SCAN+rVV10 single point with independent-particle optics (8 atoms, 5×5×5 k-mesh, 1 k-point for the optics, 15 empty bands): 42 s on 4 vCPUs (Intel Xeon).", "Together these used 17 vCPU-minutes."]}}